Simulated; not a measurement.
{"formula": "CuGaSe2", "space_group": "I-42d", "property": "the electronic and static permittivities, Born charges and optical vibrations at Γ", "method": {"name": "the dielectric response, starting from the crystal as relaxed in r²SCAN+D4", "program": "our DFT code", "as_run": ["Our DFT code calculated the response to a field by perturbation theory in r²SCAN, and the vibrations at Γ from displacements in r²SCAN+D4, for the relaxed crystal."], "in_general": "Perturbation theory gives the electronic permittivity and, except in most magnets, the Born charges. Where it can't take the ground state's functional, another stands in. Harmonic vibrations give the ions' part. Against measurements, r²SCAN's electronic permittivity was typically 5% off (HSE06's 2%), at worst 31% high or 66% low, and the top frequency 3%. Across 120 crystals, r²SCAN's static permittivity was typically 4% off below 20, and 21% above. Our DFT code gives the electrons' response and force constants. A repeat uses VASP. Our own scripts take slopes where runs give only forces or Berry phases, impose symmetry and sum rules, find the modes, and apply Gonze and Lee's formulas.", "caveats": ["In our tests r²SCAN's ε∞ was 7% above measurement in GaAs, but 29% in Cu₂O, whose band edge has d states."]}, "notes": ["Our DFT code calculated the response to a field by perturbation theory in r²SCAN, and the vibrations at Γ from displacements in r²SCAN+D4, for the relaxed crystal."], "caution": "Some of these results are doubtful; see the notes after them.", "values": {"electronic_permittivity": null, "static_permittivity": null, "refractive_index": null, "birefringence": null, "lowest_optical_vibration_at_Γ_in_cm⁻¹": null, "highest_vibration_at_Γ_without_the_longitudinal_shift_in_cm⁻¹": null, "highest_vibration_at_Γ_with_the_longitudinal_shift_in_cm⁻¹": null}, "structure": {"cell": {"a": 5.584, "c": 11.045}, "sites": [["Cu", "4a", 0, 0, 0], ["Ga", "4b", 0, 0, 0.5], ["Se", "8d", 0.2461, 0.25, 0.125]], "relaxed_in": "r²SCAN+D4", "starting_structure": "a measured one from the Crystallography Open Database"}, "notes_on_the_results": {"notes": ["This tool's values are printed only as calculated, and are too unsure to count as results. The response to a field didn't converge with the k-points. Our DFT code puts the error of ε∞ at 0.56.", "Electronic permittivity ε∞, with the ions held: 9.41 in the plane of a and b and 9.53 along c, with a mean of 9.45. Well below the gap and above the vibrations, the mean gives a refractive index of 3.074, and the birefringence is 0.019, with the higher index for a field along c. In r²SCAN, whose gaps are usually too narrow, the least direct gap is only 0.63 eV, so the index and the figures that follow from it may be too large. In our tests r²SCAN's ε∞ was 7% above measurement in GaAs, but 29% in Cu₂O, whose band edge has d states.", "Born charges in e, as means over directions: Cu +0.85, Ga +2.67, Se −1.76 (principal values −2.64, −1.47 and −1.18).", "Static permittivity, with the ions free and the cell held: 11.4 in the plane of a and b and 12.3 along c, with a mean of 11.7. Of the 2.26 that the ions add to the mean, 0.60 comes from the vibration at 242 cm⁻¹ (kinetic energy 54% Se and 46% Ga), 0.48 from that at 245 cm⁻¹ (61% Se and 39% Ga) and 0.46 from that at 245 cm⁻¹ (60% Ga and 40% Se). The lowest vibration that adds 0.1 or more is at 195 cm⁻¹ (55% Se and 38% Cu), and adds 0.36. The polar vibrations' mean frequency, weighted by what each adds and taken over inverse squares, is 225 cm⁻¹. That leaves out those under 158 cm⁻¹, which together add only 0.07.", "Optical vibrations at Γ, without the longitudinal shift, in cm⁻¹: 65* (×2), 84*, 93, 96* (×2), 158* (×2), 178, 184, 186, 195*, 198* (×2), 205, 242* (×2), 245*, 245* (×2), 250. Those marked * are infrared-active. The lowest one's kinetic energy is 53% Cu and 38% Se, and the highest one's 54% Ga and 46% Se. With the field that a long polar wave brings, the highest frequency in any direction is 266 cm⁻¹, and that vibration's kinetic energy is 54% Se and 46% Ga."], "on_the_method": {"caveats": ["This tool's values are printed only as calculated, and are too unsure to count as results.", "In r²SCAN, whose gaps are usually too narrow, the least direct gap is only 0.63 eV, so the index and the figures that follow from it may be too large."]}}, "run_times": {"this_calculation": ["Our DFT code, r²SCAN+D4 finite-difference Γ-point phonons with their ground state (8 atoms, 245 k-points): 1.7 min on 16 vCPUs (AMD EPYC).", "Our DFT code, r²SCAN DFPT permittivity and Born charges with their ground state, 2 runs (8 atoms): 3.9 min (245 k-points, 672-point k-mesh for the field's response in a reduced basis) and 15 min (864 k-points, 1,728-point k-mesh for the field's response in a reduced basis) on 16 vCPUs.", "Together these used 5.4 vCPU-hours."]}}